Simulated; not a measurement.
{"formula": "Cu8In3Sn", "space_group": "R3m", "property": "optical response and colour of a metal", "method": {"name": "r²SCAN", "program": "dft", "known_error": "In our tests on 21 metals, its reflectance near 633 nm missed the measured one by 4 percentage points in the median, but by 19 to 28 in copper, TiN and AuAl₂, and in an earlier test by 38 in VN."}, "notes": ["The spectrum is that of independent particles, without local fields or spin–orbit coupling. The free electrons' damping isn't calculated, but taken as 0.1 eV. The transitions between bands are smeared by 0.1 eV, and their lifetimes, which would smooth peaks and dips, are left out.", "A reflectance is a flat surface's at normal incidence, and the colour is that of its mirror reflection in daylight. They and ε are means over polarisations. The film is free-standing and has that mean ε, and the sunlight is AM1.5G. The sphere is far smaller than the wavelength, and a value for a range is a mean over photon energy.", "r²SCAN puts the filled d bands of Cu too high, so any transitions from them begin too low, in a true metal by some tenths of an eV.", "The lowest plasmon is taken as the first energy at which ε₁ rises through zero with an ε₂ under 2, or under 5 if that zero is sharp. The strongest peak of energy loss can lie far higher. Over 8 eV ε₁ often grazes zero, so the plasmon can be many eV wide, and another zero could have counted. Its energy hasn't been tested against measurement.", "The remaining notes are on the crystal's structure and ground state.", "r²SCAN puts grey tin, the reference for Sn, about 0.1 eV per atom too far below white tin, the metal (against the real difference in Mehl et al., arXiv:2010.07168). So a metal's formation energy can be about 0.1 eV too high for each Sn atom, as our fit to measured intermetallics also finds, with a wide scatter. That changes its energy above the hull only where elemental Sn is a competing phase."], "values": {"unscreened_plasma_energy_of_free_electrons_eV": 5.67, "polarisation_of_plasmon_and_onset": "none, as they are those of the mean ε", "lowest_plasmon_eV": 13.36, "interband_onset_eV": null, "reflectance_percent": {"450 nm": 71, "550 nm": 72, "633 nm": 72, "650 nm": 73}, "permittivity_at_633_nm": {"ε1": -16, "ε2": 22}, "interband_ε2": {"0.5 eV": 65, "0.75 eV": 67, "1 eV": 82, "1.25 eV": 73, "1.5 eV": 38, "2 eV": 22, "3 eV": 9.4, "5 eV": 7.0}, "plasmonic_quality_−ε1/ε2_at_633_nm": 0.74, "colour_CIELAB": {"L*": 88, "a*": -1, "b*": 0, "C*": 1}, "sunlight_absorbed_by_an_opaque_piece_percent": 25, "daylight_through_a_10_nm_film_percent": 17, "width_of_hyperbolic_range_eV": 0.0, "absorption_of_a_small_sphere_in_water_um2_per_um3": {"400 to 700 nm": 12, "700 to 1350 nm": 2.1}, "mean_interband_ε2_from_800_to_2500_nm": 67}, "structure": {"cell": {"a": 5.007, "c": 24.495}, "sites": [["Cu", "3a", 0, 0, 0], ["Cu", "3a", 0, 0, 0.5], ["Cu", "9b", 0.1666, 0.8334, 0.0833], ["Cu", "9b", 0.1665, 0.8335, 0.5831], ["In", "3a", 0, 0, 0.1857], ["In", "3a", 0, 0, 0.6892], ["In", "3a", 0, 0, 0.8132], ["Sn", "3a", 0, 0, 0.3118]], "relaxed_in": "r²SCAN", "starting_structure": "a calculated one from the Alexandria database"}, "ground_state": {"method": "r²SCAN", "program": "dft", "energy_above_hull_meV_per_atom": 26, "magnetic_order": "none"}, "notes_on_the_results": {"notes": ["With the transitions between bands, the lowest plasmon lies at 13.36 eV, where the mean ε₁ rises through zero and ε₂, with the free electrons' part, is 0.78.", "Up to 8 eV, the mean ε₂ of the transitions between bands has a local peak of 85 at 1.1 eV. It is already over 1 at 0.3 eV, the lowest energy that is looked at, so no onset is given. A clear window, in which it stays under 1 just above the plasmon, is looked for only where the plasmon lies under 5 eV.", "The absorption of a small sphere of it in water has no strong, clear peak between 0.5 and 5 eV, but rises to 75 μm² per μm³ by 5 eV. The sphere's plasmon needs ε₁ near −3.5 and a small ε₂."]}, "run_times": {"this_property": ["r²SCAN single point with independent-particle optics (12 atoms, 392 k-points, 159 bands, k·p interpolation between the k-points): 2.6 min on 4 vCPUs (AMD EPYC)."]}}